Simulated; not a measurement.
{"material": "amorphous Si₀.₈Hf₀.₂O₁.₄₅N₀.₃₆ on GaN", "family": "amorphous insulators on GaN and silicon carbide", "design": {"channel": "GaN", "host": "Si", "guest": "Hf", "share": 0.2, "nitrogen": 0.2}, "what": "one cell of amorphous Si₀.₈Hf₀.₂O₁.₄₅N₀.₃₆", "formula": "Hf8N14O59Si32", "method": "Quenched from the melt with the learned potential PET-MAD, which also gave the vibrations, and relaxed with its cell in r²SCAN (our DFT code). The gap with vibrations is from one snapshot, so its difference from the gap at rest is noisy. A gap is at Γ. It passes over one filled level for every 20 anions, and up to as many empty ones that are spread over fewer than ten atoms. The optical permittivity is from r²SCAN in VASP.", "check_against_measurements": {"summary": "Barriers for holes were compared with 18 photoemission values from three groups, mostly of simple oxides on GaN. A change of insulator within one group's values was 0.63 eV off, against 1.03 eV for predicting no change, but among the metal oxides alone it was hardly better than predicting no change. Barriers for electrons failed the same check (1.6 eV off, no better than no change), and oxynitrides, the interface's own dipole and the other properties are unchecked.", "properties": {"barrier for holes": {"bar": "missed, with an error in a change of 0.63 eV, where 0.5 was allowed and predicting no change gives 1.03", "least_change_taken_as_resolved": "0.65 eV"}}, "failed": {"barrier for electrons": "an error in a change of 1.63 eV, against a bar of 0.50 and 1.60 for predicting no change"}}, "known_limit": "Against 12 measured cases on GaN and SiC, ten of this method's conduction edges were within about 0.8 eV, as often high as low. MgO's was about 3 eV too low, and that of an oxide of Al and Ti 1.5 eV too high. So a change in the barrier for electrons between insulators was no better than predicting none.", "caveats": ["By our own rule, a cell is partly crystallised if its cations' strongest Bragg peak is over half a perfect crystal's. Glassy ones have 0.15 to 0.4 of it, and some lie between.", "The hybrid's gaps of these glasses can miss those of real films by about 2 eV either way. Silica's is 9.9 eV against a measured 8.9 (Afanas'ev and Stesmans, 2000), and MgO's barriers on GaN are 2.3 eV for holes and 0.1 for electrons, against a measured 1.2 and 2.8 (Supardan and colleagues, 2019)."], "quench_ps": 13.8, "partly_crystallised": false, "density_g_cm3": 3.407, "optical_permittivity_zz": 2.602, "gap_ev": {"r2scan": 4.631, "hse06": 5.617, "dielectric_dependent_pbe0": 7.606, "dielectric_dependent_pbe0_with_vibrations": 7.1}, "cations": {"Hf": {"anions_around": 5.75, "median_bond_angstrom": 2.127}, "Si": {"anions_around": 4.0, "median_bond_angstrom": 1.641}}, "largest_force_left_ev_angstrom": 0.041, "structure_from_learned_potential": {"lattice_angstrom": [[11.934, 0.0, 0.0], [0.0, 11.934, 0.0], [0.0, 0.0, 11.934]], "sites_fractional": [["O", 0.0847, 0.9732, 0.3595], ["O", 0.7129, 0.9939, 0.9075], ["O", 0.6129, 0.6999, 0.6624], ["O", 0.0337, 0.4755, 0.7915], ["Si", 0.7013, 0.6102, 0.0783], ["Si", 0.5197, 0.9527, 0.6461], ["Hf", 0.5132, 0.6098, 0.7482], ["Si", 0.6373, 0.2505, 0.6693], ["O", 0.2455, 0.4568, 0.888], ["O", 0.6123, 0.4965, 0.8196], ["N", 0.6959, 0.3763, 0.306], ["Si", 0.5854, 0.2034, 0.9254], ["O", 0.188, 0.1919, 0.9588], ["N", 0.6232, 0.7243, 0.0548], ["O", 0.7796, 0.3637, 0.8824], ["Si", 0.491, 0.7512, 0.0076], ["Hf", 0.3459, 0.7719, 0.5109], ["O", 0.6802, 0.6134, 0.4082], ["O", 0.2146, 0.8723, 0.5177], ["Si", 0.688, 0.9144, 0.2482], ["O", 0.7019, 0.1873, 0.0052], ["Si", 0.9373, 0.2954, 0.454], ["O", 0.5029, 0.1017, 0.9552], ["Si", 0.2796, 0.4741, 0.0196], ["O", 0.4054, 0.7894, 0.3611], ["O", 0.1234, 0.7577, 0.3547], ["Si", 0.1841, 0.6343, 0.3555], ["O", 0.1985, 0.1407, 0.172], ["O", 0.4119, 0.4717, 0.0492], ["O", 0.1962, 0.518, 0.6773], ["O", 0.1703, 0.3051, 0.757], ["N", 0.6422, 0.4774, 0.0884], ["O", 0.8984, 0.8673, 0.9996], ["Si", 0.4696, 0.3894, 0.5426], ["O", 0.3145, 0.996, 0.9197], ["N", 0.8482, 0.3651, 0.1263], ["N", 0.7184, 0.9628, 0.1196], ["O", 0.1381, 0.0832, 0.8019], ["O", 0.8856, 0.1682, 0.2323], ["Si", 0.746, 0.0556, 0.0226], ["Si", 0.5659, 0.157, 0.506], ["Si", 0.4503, 0.9915, 0.8954], ["O", 0.5659, 0.1883, 0.3729], ["Si", 0.2694, 0.7011, 0.1335], ["O", 0.5494, 0.4876, 0.5984], ["O", 0.0871, 0.5412, 0.3467], ["O", 0.461, 0.6772, 0.895], ["O", 0.8834, 0.6655, 0.4081], ["Si", 0.8283, 0.662, 0.8511], ["O", 0.5107, 0.0379, 0.5385], ["Si", 0.1124, 0.2134, 0.8348], ["Si", 0.9366, 0.2901, 0.2065], ["Si", 0.1676, 0.2425, 0.0925], ["O", 0.8843, 0.0884, 0.0149], ["N", 0.7783, 0.5842, 0.2038], ["O", 0.226, 0.3654, 0.0877], ["O", 0.979, 0.9702, 0.1841], ["Si", 0.29, 0.5441, 0.5846], ["Hf", 0.913, 0.044, 0.3322], ["O", 0.9622, 0.6823, 0.8221], ["Si", 0.1642, 0.4399, 0.7807], ["Si", 0.7692, 0.6665, 0.3196], ["O", 0.8411, 0.4011, 0.4761], ["Hf", 0.6719, 0.4628, 0.4641], ["O", 0.181, 0.8033, 0.1354], ["N", 0.8218, 0.5492, 0.7593], ["O", 0.8025, 0.6312, 0.9823], ["Si", 0.1891, 0.0429, 0.9241], ["O", 0.5044, 0.8808, 0.9525], ["N", 0.7489, 0.7732, 0.8187], ["O", 0.989, 0.8408, 0.5057], ["Si", 0.7315, 0.4443, 0.7844], ["Si", 0.4262, 0.8516, 0.2407], ["O", 0.8046, 0.7766, 0.5937], ["O", 0.3402, 0.4195, 0.5635], ["Hf", 0.1685, 0.9631, 0.1885], ["O", 0.6879, 0.1628, 0.5756], ["N", 0.5136, 0.4019, 0.41], ["O", 0.2391, 0.6012, 0.0438], ["O", 0.0323, 0.2691, 0.1063], ["Si", 0.7063, 0.795, 0.6862], ["Hf", 0.7329, 0.8422, 0.9773], ["Si", 0.9619, 0.5764, 0.734], ["Hf", 0.8662, 0.2723, 0.98], ["Si", 0.9664, 0.9724, 0.0469], ["Si", 0.9134, 0.7303, 0.5323], ["O", 0.5521, 0.9035, 0.2529], ["O", 0.9899, 0.2475, 0.8709], ["N", 0.5131, 0.2631, 0.5944], ["O", 0.7594, 0.9887, 0.3404], ["Si", 0.7432, 0.4412, 0.1897], ["O", 0.2658, 0.6294, 0.2497], ["N", 0.1037, 0.9865, 0.0151], ["Si", 0.5238, 0.3993, 0.0745], ["N", 0.9796, 0.6187, 0.5972], ["N", 0.2531, 0.6229, 0.4771], ["O", 0.5298, 0.3168, 0.9661], ["O", 0.9765, 0.3395, 0.3258], ["Hf", 0.986, 0.5068, 0.4676], ["O", 0.51, 0.3181, 0.1863], ["O", 0.3774, 0.6315, 0.6448], ["O", 0.3297, 0.9475, 0.2295], ["O", 0.9209, 0.1637, 0.4557], ["Si", 0.1066, 0.8629, 0.4384], ["O", 0.7168, 0.3619, 0.6732], ["O", 0.6214, 0.2053, 0.7956], ["Si", 0.5665, 0.3155, 0.3117], ["O", 0.7413, 0.7904, 0.2784], ["O", 0.0336, 0.3579, 0.5275], ["O", 0.4722, 0.0053, 0.7629], ["O", 0.6491, 0.916, 0.6648], ["O", 0.4424, 0.848, 0.6186], ["N", 0.403, 0.7593, 0.1229]]}, "structure_after_r2scan": {"lattice_angstrom": [[12.084, 0.141, -0.0], [0.141, 11.952, 0.104], [-0.0, 0.104, 11.701]], "sites_fractional": [["O", 0.0869, 0.9767, 0.3643], ["O", 0.7196, 0.9934, 0.9044], ["O", 0.6114, 0.6993, 0.6556], ["O", 0.0313, 0.472, 0.7924], ["Si", 0.7001, 0.6076, 0.0763], ["Si", 0.5132, 0.9536, 0.6474], ["Hf", 0.5152, 0.6112, 0.7469], ["Si", 0.6353, 0.2479, 0.6672], ["O", 0.2409, 0.457, 0.8899], ["O", 0.6164, 0.4978, 0.8195], ["N", 0.6935, 0.3719, 0.3085], ["Si", 0.5876, 0.2032, 0.9272], ["O", 0.1883, 0.1956, 0.959], ["N", 0.6277, 0.7268, 0.055], ["O", 0.7809, 0.3567, 0.876], ["Si", 0.4965, 0.7553, 0.0086], ["Hf", 0.3429, 0.7734, 0.5185], ["O", 0.6842, 0.608, 0.4136], ["O", 0.2067, 0.8671, 0.5273], ["Si", 0.6881, 0.9135, 0.2512], ["O", 0.7032, 0.1854, 0.0073], ["Si", 0.9368, 0.2944, 0.4575], ["O", 0.5049, 0.1047, 0.9596], ["Si", 0.2792, 0.4766, 0.0215], ["O", 0.4054, 0.7929, 0.3677], ["O", 0.1256, 0.7616, 0.3522], ["Si", 0.1872, 0.6371, 0.3549], ["O", 0.1985, 0.1422, 0.175], ["O", 0.411, 0.4714, 0.0446], ["O", 0.1914, 0.5235, 0.6782], ["O", 0.1723, 0.3078, 0.7537], ["N", 0.6401, 0.4772, 0.0866], ["O", 0.9036, 0.8652, 0.0003], ["Si", 0.4667, 0.3917, 0.5434], ["O", 0.3173, 0.0025, 0.9271], ["N", 0.8458, 0.3616, 0.1244], ["N", 0.7185, 0.9605, 0.1195], ["O", 0.1442, 0.0861, 0.7995], ["O", 0.8942, 0.1663, 0.2329], ["Si", 0.7492, 0.0537, 0.0218], ["Si", 0.5597, 0.1561, 0.5062], ["Si", 0.4507, 0.9975, 0.8994], ["O", 0.56, 0.1889, 0.3713], ["Si", 0.276, 0.7053, 0.1319], ["O", 0.5439, 0.4883, 0.6008], ["O", 0.0936, 0.5436, 0.346], ["O", 0.4677, 0.6811, 0.8961], ["O", 0.8838, 0.6621, 0.4023], ["Si", 0.8234, 0.657, 0.8455], ["O", 0.5023, 0.039, 0.5369], ["Si", 0.1142, 0.2153, 0.831], ["Si", 0.9383, 0.2897, 0.2057], ["Si", 0.1688, 0.2465, 0.0943], ["O", 0.8852, 0.0853, 0.015], ["N", 0.775, 0.5786, 0.2039], ["O", 0.2264, 0.3685, 0.0929], ["O", 0.9794, 0.9652, 0.1881], ["Si", 0.2893, 0.5464, 0.589], ["Hf", 0.9133, 0.0409, 0.3371], ["O", 0.9552, 0.6778, 0.8178], ["Si", 0.1617, 0.4409, 0.781], ["Si", 0.7673, 0.6617, 0.3192], ["O", 0.8416, 0.4008, 0.4754], ["Hf", 0.6711, 0.4571, 0.4687], ["O", 0.1884, 0.8088, 0.1335], ["N", 0.8203, 0.5452, 0.7518], ["O", 0.8014, 0.625, 0.9795], ["Si", 0.1912, 0.0462, 0.9262], ["O", 0.5068, 0.8852, 0.9539], ["N", 0.7457, 0.7713, 0.8146], ["O", 0.9826, 0.8392, 0.4989], ["Si", 0.7315, 0.4416, 0.7792], ["Si", 0.4287, 0.854, 0.2439], ["O", 0.8005, 0.7756, 0.5854], ["O", 0.339, 0.4212, 0.5703], ["Hf", 0.1713, 0.9655, 0.193], ["O", 0.6823, 0.1574, 0.5738], ["N", 0.5116, 0.4055, 0.4092], ["O", 0.2446, 0.6066, 0.0415], ["O", 0.0342, 0.2742, 0.104], ["Si", 0.7021, 0.7937, 0.6795], ["Hf", 0.7402, 0.8408, 0.9768], ["Si", 0.9594, 0.5725, 0.7303], ["Hf", 0.8684, 0.2675, 0.9782], ["Si", 0.9698, 0.9693, 0.0483], ["Si", 0.9104, 0.7282, 0.5268], ["O", 0.5531, 0.9044, 0.2571], ["O", 0.9914, 0.2452, 0.867], ["N", 0.5113, 0.2635, 0.5956], ["O", 0.761, 0.9864, 0.3422], ["Si", 0.7408, 0.4364, 0.1899], ["O", 0.2707, 0.6316, 0.2498], ["N", 0.1043, 0.9906, 0.0167], ["Si", 0.5243, 0.401, 0.0704], ["N", 0.9795, 0.6167, 0.592], ["N", 0.2554, 0.6266, 0.4787], ["O", 0.5327, 0.3195, 0.9607], ["O", 0.9774, 0.3392, 0.326], ["Hf", 0.9874, 0.5048, 0.4614], ["O", 0.5107, 0.3191, 0.1836], ["O", 0.3738, 0.632, 0.6519], ["O", 0.3314, 0.9502, 0.2305], ["O", 0.9201, 0.1632, 0.4602], ["Si", 0.1041, 0.8619, 0.4411], ["O", 0.712, 0.3603, 0.6654], ["O", 0.6264, 0.2026, 0.7963], ["Si", 0.564, 0.3172, 0.3119], ["O", 0.7389, 0.7872, 0.2797], ["O", 0.0317, 0.3566, 0.5305], ["O", 0.4711, 0.0132, 0.7641], ["O", 0.6423, 0.9148, 0.659], ["O", 0.4355, 0.8497, 0.6292], ["N", 0.4083, 0.7611, 0.1254]]}, "run_times": ["r²SCAN and HSE06 on the channel's crystal in our DFT code (4 atoms): 11 s on 16 vCPUs (Intel Xeon).", "melt, quench and vibrations of the glass with PET-MAD, 6 runs (113 atoms): 1,126 to 2,571 s each on 4 vCPUs (AMD EPYC, Intel Xeon).", "r²SCAN relaxation of the glass in our DFT code, 6 runs (113 atoms): 165 to 603 s each on 16 vCPUs (AMD EPYC, Intel Xeon).", "levels of the glass in our DFT code, once with HSE06 and twice with dielectric-dependent PBE0, 6 runs (113 atoms): 257 to 1,004 s each on 16 vCPUs (AMD EPYC, Intel Xeon).", "melt and quench of the insulator on the channel with PET-MAD, 10 runs (303 atoms): 689 to 1,974 s each on 16 vCPUs (AMD EPYC, Intel Xeon).", "r²SCAN relaxation of the stack in our DFT code, 10 runs (393 atoms): 379 to 1,707 s each on 16 vCPUs (AMD EPYC, Intel Xeon)."]}